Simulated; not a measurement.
{"formula": "Mn3O5F", "space_group": "C2/m", "property": "relaxed structure and formation energy", "method": {"name": "r²SCAN+U (U = 1.7 eV on Mn)", "program": "dft", "known_error": "On oxides and halides with a U in our tests, it missed measured formation enthalpies by 0.03 eV per atom and volumes by 1% on average. Its competing phases and elements may have used any of our builds. Put on one zero, their energies agreed within 0.13 meV per atom in nine of ten, but about one magnetic run in fifty ended in another state."}, "notes": ["A learned potential took the relaxation's first steps, and DFT finished it. No distortion of lower symmetry was looked for, except any that an order of spins or orbitals brings, so the crystal may be unstable against one.", "The hull is built from a list of measured and predicted phases of these elements, in the same method. Most of those were relaxed by a learned potential and then loosely by DFT, which in a few left the potential's cell as it was.", "The energies of the metals with a U, and of O₂, F₂ and Cl₂, each have a shift that is fitted to measured formation enthalpies.", "In our tests on fluorides of Cr and Co, the method favoured the metal's higher valence by about 0.2 eV per metal atom, which bears on the energy above the hull.", "The states at the Fermi level are averaged over about 0.1 eV.", "A label such as Mn1 counts that element's sites, in the structure's order.", "The formation energy is relative to Mn's fitted energy, O₂'s fitted energy and F₂'s fitted energy.", "r²SCAN+U can choose the wrong magnetic order, or give one to a crystal that really has none."], "caution": "Some of these results are doubtful; see the notes after them.", "values": {"formation_energy_eV_per_atom": -1.982, "energy_above_hull_meV_per_atom": 40, "band_gap_eV": 0.0, "states_at_fermi_level_per_eV_per_atom": 0.14, "unenhanced_sommerfeld_coefficient_mJ_per_K2_per_mol_of_atoms": 0.34, "density_g_per_cm3": 4.96, "volume_Å3_per_atom": 9.8, "magnetic_order": "ferromagnetic", "kind_of_order_is_decided_in_this_method": false, "net_moment_μB_per_formula_unit": 10.0, "dimensions_of_bonding": 3, "is_polar": false, "nearest_neighbours_Å": {"Mn–O": 1.85, "Mn–F": 1.98}, "neighbours": {"Mn1": "4 O (2 at 1.91 and 2 at 1.94 Å) and 2 F at 2.09 Å [MnO₄F₂ octahedron, angles 80 to 100°]", "Mn2": "6 O (4 at 1.92 and 2 at 1.96 Å) [MnO₆ octahedron, angles 78 to 102°]", "Mn3 and Mn4": "5 O at 1.85 to 1.95 Å and 1 F at 1.98 to 2.00 Å [MnO₅F octahedron, angles 78 to 104°]", "O1 and O3": "3 Mn at 1.85 to 1.95 Å", "O2 and O4": "3 Mn at 1.88 to 1.96 Å", "F": "3 Mn (1 at 1.98, 1 at 2.00 and 1 at 2.09 Å)"}, "shortest_distances_of_other_pairs_Å": {"Mn–Mn": 2.92}, "lowest_mixture_of_other_formulas": [{"formula": "MnO2", "space_group": "P4_2/mnm", "share_of_atoms": 0.833, "formation_energy_eV_per_atom": -1.836, "structure_is_from": "the Materials Project"}, {"formula": "MnF2", "space_group": "P4_2/mnm", "share_of_atoms": 0.167, "formation_energy_eV_per_atom": -2.953, "structure_is_from": "the Materials Project"}], "energy_above_that_mixture_meV_per_atom": 40}, "structure": {"cell": {"a": 8.751, "b": 6.22, "c": 7.041, "beta": 112.95}, "sites": [["Mn", "2a", 0, 0, 0], ["Mn", "2c", 0, 0, 0.5], ["Mn", "4i", 0.3308, 0, 0.3442], ["Mn", "4i", 0.3427, 0, 0.8215], ["O", "4g", 0, 0.3064, 0], ["O", "4i", 0.1042, 0, 0.2987], ["O", "4i", 0.439, 0, 0.6293], ["O", "8j", 0.1679, 0.1939, 0.6699], ["F", "4i", 0.2493, 0, 0.0392]], "relaxed_in": "r²SCAN+U (U = 1.7 eV on Mn)", "before_relaxation": {"source": "a calculated one from the Materials Project", "space_group": "C2/m", "cell": {"a": 8.915, "b": 6.32, "c": 7.179, "beta": 112.92}, "sites": [["Mn", "2a", 0, 0, 0], ["Mn", "2c", 0, 0, 0.5], ["Mn", "4i", 0.3304, 0, 0.3442], ["Mn", "4i", 0.3427, 0, 0.8209], ["O", "4g", 0, 0.3066, 0], ["O", "4i", 0.1037, 0, 0.298], ["O", "4i", 0.4393, 0, 0.6295], ["O", "8j", 0.1673, 0.1938, 0.6709], ["F", "4i", 0.2453, 0, 0.0374]]}}, "notes_on_the_results": {"notes": ["Through its 4 O and 2 F, Mn1 shares edges with 2 Mn, and corners with 8 Mn (Mn–O/F–Mn 128 to 130°). Through its 6 O, Mn2 shares edges with 2 Mn, and corners with 8 Mn (Mn–O–Mn 128 to 129°). Through their 5 O and 1 F, Mn3 and Mn4 each share edges with 2 Mn, and corners with 8 Mn (Mn–O/F–Mn 127 to 139°).", "Another structure of this formula, one from the Materials Project in space group P-1, lies 6 meV per atom below the crystal. That structure has a formation energy of −1.988 eV per atom and 9.8 Å³ per atom, and is listed with 18 atoms in its primitive cell. On its own mesh of k-points, that structure's gap is zero in r²SCAN+U (a full calculation may find another magnetic order, and a gap that differs by about 1 eV).", "Occupations of the d shells' natural orbitals, out of 1 for each spin, with U = 1.7 eV on Mn: Mn1, majority 1.00, 0.99 × 2, 0.95, 0.51 and minority 0.24, 0.12, 0.09, 0.06, 0.04; Mn2, majority 0.99 × 3, 0.57, 0.52 and minority 0.30, 0.26, 0.12, 0.11, 0.07; Mn3, majority 0.99 × 2, 0.98, 0.63, 0.53 and minority 0.28, 0.24, 0.12, 0.11, 0.07; Mn4, majority 0.99 × 3, 0.58, 0.53 and minority 0.30, 0.24, 0.12 × 2, 0.08.", "The electrons with a U may settle in several states, and this is the lowest that a search found in this cell.", "It has no gap, as the valence and conduction bands overlap, by at least 0.55 eV.", "The crystal comes out as a metal with its U, which suits insulators: a U favours moments, and an order of charges or orbitals that would open a gap can be missed."]}, "run_times": {"relaxation_and_ground_state": ["The learned potential PET-OMat, first guess at the structure, which DFT may not use (18 atoms): 10 s on 4 vCPUs (AMD EPYC).", "r²SCAN+U single point, 12 runs (18 atoms, spin-polarised): from 13 s (32 k-points, light settings) to 46 s (60 k-points) on 4 vCPUs (Intel Xeon), summing to 5.5 min.", "r²SCAN+U single point, 31 runs (spin-polarised): from 8 s (18 atoms, 128 k-points, light settings) to 45 s (36 atoms, 120 k-points) on 16 vCPUs, summing to 9.9 min.", "r²SCAN+U search for the lowest filling of the orbitals, 2 runs (18 atoms, 16 k-points, spin-polarised, light settings): 25 to 35 s each on 4 vCPUs (Intel Xeon).", "r²SCAN+U relaxation, 4 runs (spin-polarised): from 36 s (18 atoms, 245 k-points, 6 steps) to 2.6 min (36 atoms, 120 k-points, 9 steps) on 16 vCPUs (Intel Xeon), summing to 6.1 min.", "r²SCAN+U single point with band energies, 4 runs (18 atoms, 486 k-points, spin-polarised): from 21 s (bands at 5 k-points) to 39 s (bands at 320 k-points) on 16 vCPUs, summing to 2.0 min.", "Together these used 5.3 vCPU-hours."]}}